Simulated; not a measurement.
{"series": "a proton's hop in amorphous HfO₂, towards the channel's middle, in a stack of amorphous HfO₂ on amorphous InGaZnO₄, by its depth at interface 1, amorphous InGaZnO₄ under amorphous HfO₂", "what_changes": "its depth, and with it the local bonds and strain, which differ from site to site", "about": "These values are gathered from the members' own records, and the series may have further members that aren't given here. A pair of members is compared in the methods that have both. The methods disagree on it if two put it in opposite orders, each by more than any stated margin, and it's otherwise too close to tell if one is within that margin. Signs are counted likewise. A percentage is null where the mean size is within the margin. Agreement between methods doesn't show that they're right.", "quantities": [{"quantity": "the barrier from the start, in eV", "methods_and_checks": ["Plane-wave PAW DFT, with waves that fade out about a cutoff of 510 eV and end at 561, the one k-point (¼, ¼, ¼) and 0.01 eV of Gaussian smearing. A learned potential proposed each route, and r²SCAN and HSE06 each relaxed its ends and its elastic band, unless a member's note says otherwise. The other hybrids are single points on HSE06's path, and the other functionals on r²SCAN's. Each member has its own lowest route, so the partner atoms can differ, as well as what the series changes. A route has a start and an end. Each is this route's own local minimum, with the reactants or the products side by side, and their lowest form can lie well under it. Against 10 measured activation energies of H₂'s reaction with dangling bonds and of the H's loss, with zero-point terms, HSE06 was 0.35 eV off on average (16% of their size). That missed our marks, but beat predicting no change between like cases. The others' mean misses were: HISS 0.36 eV (17%), r²SCAN 0.39 eV (18%). At the Si and Ge of a channel, its barriers counted from H₂ in the gas were on average 0.33 eV too low (21%), and its energies to free an H atom 0.48 eV too high (18%). Some of the measured barriers count from H₂ dissolved in the oxide, which could move that first error by 0.1 eV (6%) either way. Those are all in Si, SiGe, SiC or SiO₂, and no other material's, passivant's or step's energy was checked."], "members": [{"member": "at a depth of 0.0 Å (O113, which was bonded to two Hf, one In and one Zn)", "note": "In HSE06 and r²SCAN an atom over 5 Å away moves by over 0.4 Å between the ends, so the energies may include a change in the stack itself.", "HSE06": 0.37, "HISS": 0.47, "r²SCAN": 0.32}, {"member": "at a depth of 0.8 Å (O182, which was bonded to two Hf, one Ga and one Zn)", "note": "In HSE06 an atom over 5 Å away moves by over 0.4 Å between the ends, so the energies may include a change in the stack itself. In r²SCAN another route's end, with the products placed otherwise, lies 0.15 eV under this one's, so the barrier from there is that much higher. The two paths differ in whether Zn41–O229, O136–Hf146, Hf170–O232, Hf172–O242, Hf176–O221, Zn60–O109, O136–Hf171, Hf163–O232 and Hf173–O229 change, so some of the functionals' spread may come from that.", "HSE06": 0.25, "HISS": 0.3, "r²SCAN": 0.19}, {"member": "at a depth of 1.8 Å (O128, which was bonded to three Hf)", "HSE06": 0.28, "HISS": 0.32, "r²SCAN": 0.28}, {"member": "at a depth of 3.1 Å (O190, which was bonded to three Hf)", "HSE06": 0.19, "HISS": 0.25, "r²SCAN": 0.17}, {"member": "at a depth of 5.7 Å (O221, which was bonded to three Hf)", "note": "In HSE06 and r²SCAN the program warned that an end may lie above its minimum, which would make the barrier from it too low. In HSE06 the path dips at least 0.09 eV under its end on that side of the top, so the barrier from that dip is higher. The two paths differ in whether Hf172–O242 changes, so some of the functionals' spread may come from that.", "HSE06": 0.61, "HISS": 0.68, "r²SCAN": 0.63}], "agreement": {"margin": 0.05, "all methods": {"on_each_member's_sign": {"agree": 5, "disagree": 0}, "on_each_pair's_order": {"agree": 7, "disagree": 0, "too_close_to_tell": 3}}, "HISS against HSE06": {"on_each_member's_sign": {"agree": 5, "disagree": 0}, "on_each_pair's_order": {"agree": 8, "disagree": 0, "too_close_to_tell": 2}, "mean_difference": 0.064, "mean_absolute_difference_as_percent_of_the_mean_size": 18.8, "mean_absolute_difference_in_changes_between_members_as_percent_of_their_mean_size": 14.6}, "r²SCAN against HSE06": {"on_each_member's_sign": {"agree": 5, "disagree": 0}, "on_each_pair's_order": {"agree": 7, "disagree": 0, "too_close_to_tell": 3}, "mean_difference": -0.022, "mean_absolute_difference_as_percent_of_the_mean_size": 8.8, "mean_absolute_difference_in_changes_between_members_as_percent_of_their_mean_size": 21.9}}}, {"quantity": "the reverse barrier, in eV", "methods_and_checks": ["Plane-wave PAW DFT, with waves that fade out about a cutoff of 510 eV and end at 561, the one k-point (¼, ¼, ¼) and 0.01 eV of Gaussian smearing. A learned potential proposed each route, and r²SCAN and HSE06 each relaxed its ends and its elastic band, unless a member's note says otherwise. The other hybrids are single points on HSE06's path, and the other functionals on r²SCAN's. Each member has its own lowest route, so the partner atoms can differ, as well as what the series changes. A route has a start and an end. Each is this route's own local minimum, with the reactants or the products side by side, and their lowest form can lie well under it. Against 10 measured activation energies of H₂'s reaction with dangling bonds and of the H's loss, with zero-point terms, HSE06 was 0.35 eV off on average (16% of their size). That missed our marks, but beat predicting no change between like cases. The others' mean misses were: HISS 0.36 eV (17%), r²SCAN 0.39 eV (18%). At the Si and Ge of a channel, its barriers counted from H₂ in the gas were on average 0.33 eV too low (21%), and its energies to free an H atom 0.48 eV too high (18%). Some of the measured barriers count from H₂ dissolved in the oxide, which could move that first error by 0.1 eV (6%) either way. Those are all in Si, SiGe, SiC or SiO₂, and no other material's, passivant's or step's energy was checked."], "members": [{"member": "at a depth of 0.0 Å (O113, which was bonded to two Hf, one In and one Zn)", "note": "In HSE06 and r²SCAN an atom over 5 Å away moves by over 0.4 Å between the ends, so the energies may include a change in the stack itself.", "HSE06": 0.31, "HISS": 0.37, "r²SCAN": 0.28}, {"member": "at a depth of 0.8 Å (O182, which was bonded to two Hf, one Ga and one Zn)", "note": "In HSE06 an atom over 5 Å away moves by over 0.4 Å between the ends, so the energies may include a change in the stack itself. In r²SCAN another route's end, with the products placed otherwise, lies 0.15 eV under this one's, so the barrier from there is that much higher. The two paths differ in whether Zn41–O229, O136–Hf146, Hf170–O232, Hf172–O242, Hf176–O221, Zn60–O109, O136–Hf171, Hf163–O232 and Hf173–O229 change, so some of the functionals' spread may come from that.", "HSE06": 0.62, "HISS": 0.54, "r²SCAN": 0.58}, {"member": "at a depth of 1.8 Å (O128, which was bonded to three Hf)", "HSE06": 0.53, "HISS": 0.54, "r²SCAN": 0.53}, {"member": "at a depth of 3.1 Å (O190, which was bonded to three Hf)", "HSE06": 0.59, "HISS": 0.67, "r²SCAN": 0.6}, {"member": "at a depth of 5.7 Å (O221, which was bonded to three Hf)", "note": "In HSE06 and r²SCAN the program warned that an end may lie above its minimum, which would make the barrier from it too low. In HSE06 the path dips at least 0.09 eV under its end on that side of the top, so the barrier from that dip is higher. The two paths differ in whether Hf172–O242 changes, so some of the functionals' spread may come from that.", "HSE06": 0.3, "HISS": 0.34, "r²SCAN": 0.38}], "agreement": {"margin": 0.05, "all methods": {"on_each_member's_sign": {"agree": 5, "disagree": 0}, "on_each_pair's_order": {"agree": 7, "disagree": 0, "too_close_to_tell": 3}}, "HISS against HSE06": {"on_each_member's_sign": {"agree": 5, "disagree": 0}, "on_each_pair's_order": {"agree": 7, "disagree": 0, "too_close_to_tell": 3}, "mean_difference": 0.022, "mean_absolute_difference_as_percent_of_the_mean_size": 11.5, "mean_absolute_difference_in_changes_between_members_as_percent_of_their_mean_size": 40.2}, "r²SCAN against HSE06": {"on_each_member's_sign": {"agree": 5, "disagree": 0}, "on_each_pair's_order": {"agree": 7, "disagree": 0, "too_close_to_tell": 3}, "mean_difference": 0.004, "mean_absolute_difference_as_percent_of_the_mean_size": 6.8, "mean_absolute_difference_in_changes_between_members_as_percent_of_their_mean_size": 30.4}}}, {"quantity": "the reaction energy, in eV", "methods_and_checks": ["Plane-wave PAW DFT, with waves that fade out about a cutoff of 510 eV and end at 561, the one k-point (¼, ¼, ¼) and 0.01 eV of Gaussian smearing. A learned potential proposed each route, and r²SCAN and HSE06 each relaxed its ends and its elastic band, unless a member's note says otherwise. The other hybrids are single points on HSE06's path, and the other functionals on r²SCAN's. Each member has its own lowest route, so the partner atoms can differ, as well as what the series changes. A route has a start and an end. Each is this route's own local minimum, with the reactants or the products side by side, and their lowest form can lie well under it. Against 10 measured activation energies of H₂'s reaction with dangling bonds and of the H's loss, with zero-point terms, HSE06 was 0.35 eV off on average (16% of their size). That missed our marks, but beat predicting no change between like cases. The others' mean misses were: HISS 0.36 eV (17%), r²SCAN 0.39 eV (18%). At the Si and Ge of a channel, its barriers counted from H₂ in the gas were on average 0.33 eV too low (21%), and its energies to free an H atom 0.48 eV too high (18%). Some of the measured barriers count from H₂ dissolved in the oxide, which could move that first error by 0.1 eV (6%) either way. Those are all in Si, SiGe, SiC or SiO₂, and no other material's, passivant's or step's energy was checked."], "members": [{"member": "at a depth of 0.0 Å (O113, which was bonded to two Hf, one In and one Zn)", "note": "In HSE06 and r²SCAN an atom over 5 Å away moves by over 0.4 Å between the ends, so the energies may include a change in the stack itself.", "HSE06": 0.06, "HISS": 0.1, "r²SCAN": 0.04}, {"member": "at a depth of 0.8 Å (O182, which was bonded to two Hf, one Ga and one Zn)", "note": "In HSE06 an atom over 5 Å away moves by over 0.4 Å between the ends, so the energies may include a change in the stack itself. In r²SCAN another route's end, with the products placed otherwise, lies 0.15 eV under this one's, so the barrier from there is that much higher. The two paths differ in whether Zn41–O229, O136–Hf146, Hf170–O232, Hf172–O242, Hf176–O221, Zn60–O109, O136–Hf171, Hf163–O232 and Hf173–O229 change, so some of the functionals' spread may come from that.", "HSE06": -0.37, "HISS": -0.24, "r²SCAN": -0.39}, {"member": "at a depth of 1.8 Å (O128, which was bonded to three Hf)", "HSE06": -0.25, "HISS": -0.22, "r²SCAN": -0.25}, {"member": "at a depth of 3.1 Å (O190, which was bonded to three Hf)", "HSE06": -0.4, "HISS": -0.42, "r²SCAN": -0.43}, {"member": "at a depth of 5.7 Å (O221, which was bonded to three Hf)", "note": "In HSE06 and r²SCAN the program warned that an end may lie above its minimum, which would make the barrier from it too low. In HSE06 the path dips at least 0.09 eV under its end on that side of the top, so the barrier from that dip is higher. The two paths differ in whether Hf172–O242 changes, so some of the functionals' spread may come from that.", "HSE06": 0.31, "HISS": 0.34, "r²SCAN": 0.25}], "agreement": {"margin": 0.05, "all methods": {"on_each_member's_sign": {"agree": 4, "disagree": 0, "too_close_to_tell": 1}, "on_each_pair's_order": {"agree": 8, "disagree": 0, "too_close_to_tell": 2}}, "HISS against HSE06": {"on_each_member's_sign": {"agree": 5, "disagree": 0}, "on_each_pair's_order": {"agree": 8, "disagree": 0, "too_close_to_tell": 2}, "mean_difference": 0.042, "mean_absolute_difference_as_percent_of_the_mean_size": 18.0, "mean_absolute_difference_in_changes_between_members_as_percent_of_their_mean_size": 16.8}, "r²SCAN against HSE06": {"on_each_member's_sign": {"agree": 4, "disagree": 0, "too_close_to_tell": 1}, "on_each_pair's_order": {"agree": 9, "disagree": 0, "too_close_to_tell": 1}, "mean_difference": -0.026, "mean_absolute_difference_as_percent_of_the_mean_size": 9.4, "mean_absolute_difference_in_changes_between_members_as_percent_of_their_mean_size": 7.0}}}]}